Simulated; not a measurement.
{"subject": "A step of wet etching: the Ga–O bond of [Ga(OH)₃–OSi(OH)₃]⁻, attacked in water by HF, with 3 further water molecules", "context": "The cluster is a free molecule that stands for one site of a silicate of Ga, with no lattice to hold it. A metal starts with at most four neighbours here, fewer than it has in many solids, and so may react far more easily than its film. Its levels include its uptake of water, which is taken to be fast, so they aren't like for like with a nonmetal's. It can take up only the case's own few waters, which it shares with any second metal, so it may still have too few. The etchant is met in dilute HF. Clusters and etchants are crossed systematically, so this needn't be a workable etch, and one step's rate isn't a film's etch rate.", "cluster_smiles": "O[Si](O)(O)[O:2][Ga-:1]([OH])([OH])[OH]", "etchant_smiles": "[FH:3]", "numbered_atoms": "1 is the centre, 2 leaves it, and 3 or an atom like it attacks. Protons on N, O, S and halogens are free to move, so the names are of the starting forms.", "total_charge": -1, "method": {"search": "A learned potential (OrbMol-v2), with a correction for the solvent that we fitted to DFT, searched at random for the complexes, intermediates and saddles, with protons passing directly or by way of the other molecules. It kept only paths on which the named etchant breaks the named bond, though a water may bind the centre too, and which leave the cluster's other bonds whole. So an attack by another of the molecules, on another bond or on a capping group may be faster. It also left out structures with a further bridge to a metal, which can be much lower. Most of that search ran on a quicker network that we taught to copy the potential, which then refined the lowest. A second search tried more of the waters on each metal, and other ways of sharing them and their protons, at the minima and saddles of the likelier paths, and a third did so again at those that then seemed to decide the barrier. DFT converged those that seemed clearly lower, and ωB97M-V chose among them. B3LYP-D4 binds each of a metal's ligands about 10 kJ/mol more weakly than ωB97M-V. That, and its liking for H₃O⁺, were then allowed for in choosing those forms, the paths and the side wells. All structures are closed shells, so no path by way of radicals, or of the solid's own electrons and holes, was searched.", "structures_and_vibrations": "B3LYP-D4 in PySCF, in a C-PCM continuum of water with SMD's radii (but at least 2 Å for metals), then converged the lowest candidates, followed each saddle downhill to both its ends by relaxations in short steps, and gave the vibrations, by differences of its forces. Its basis is def2-SVP on H to F, and def2-TZVP on heavier atoms without the main groups' f functions, with diffuse functions on N, chalcogens and halogens. Every structure, vibration and energy here is from DFT or beyond. ", "energies": "Final energies are single points by PySCF, in the def2-TZVPD basis with density fitting, in SMD's continuum of water at 25 °C, with SMD18's radii for Br and I and at least 2 Å for each metal. Elements past Kr have def2's scalar-relativistic core potentials, and there is no other relativity, no spin–orbit coupling and no counterpoise correction. The second continuum is C-PCM, with 1.2 times the van der Waals radii (1.32 Å for H, and at least 2.4 Å for metals) and no surface tensions. The values in a vacuum are on the same structures. There most ions with two or more negative charges don't bind their last electrons, which only the basis holds in. CCSD(T) is a composite estimate of its basis limit in a vacuum, with ωB97M-V's solvation energy added: Hartree–Fock in quadruple zeta, MP2's correlation extrapolated from triple and quadruple zeta (both by PySCF), and Psi4's DLPNO-CCSD(T) less its local MP2 in triple zeta, with its normal cut-offs, but for a tight one on pairs and looser ones on triples. The bases are jun-cc-pV(n+d)Z for H, B to F and Al to Cl, cc-pwCVnZ for the d block, and aug-cc-pwCVnZ less its highest diffuse shell for the heavier p block, with core potentials from Cu on. The d block's outer cores and the heavier p block's d shells are correlated, and other cores are frozen. On 14 small reactions of ours, the local approximation was 0.014 eV (0.6% of their mean size) from canonical CCSD(T) on average, and at most 0.04 eV (3%), and bound every complex a little too weakly.", "charges_and_bond_orders": "Charges, Wiberg's bond orders (both in intrinsic atomic orbitals) and frontier levels are ωB97M-V's in SMD. Atoms are numbered by their lines in that point's own structure, and angles are in degrees.", "free_energies": "A free energy adds to each method's energy the zero-point and thermal terms of a rigid rotor and harmonic oscillator, with Grimme's free-rotor entropy for soft modes, at 1 mol/L. Each state is the lowest arrangement that was found for it, with no symmetry number or entropy of conformers, so values are for one bond. Changes of conformer and of hydrogen bonds, the moves of protons away from an intermediate's centre or within the reactants' and products' complexes, and a metal's uptake of water are all taken to be fast.", "barriers_and_rates": "The barrier is the largest rise in free energy along the path, from the separate reactants, their complex, or any intermediate that is reached before that rise's top. B3LYP-D4, with estimated thermal terms, judges which minima off the path are so reached. But where such a minimum seemed deep enough to raise the barrier, and its way in lay within about 30 kJ/mol of that top, ωB97M-V at 25 °C settles it for all methods. Every method's barrier is along the path that is lowest by ωB97M-V, which needn't be its own lowest. Rates are Eyring's, with no tunnelling or recrossing. The continuum is that of pure water at 25 °C at every temperature, which is a rough stand-in for a hot or concentrated bath, and its own entropy is counted in the energy. Bringing molecules together costs a gas's entropy here, so a barrier from the separate reactants probably grows too fast with temperature, by roughly 15 kJ/mol in 100 K, and these rates give no reliable activation energy."}, "known_errors": "These calculations missed their check against measurements, in every method. On 31 measured rates of molecules in water, ωB97M-V's barriers are 13 kJ/mol (17%) off on average, which is over a hundredfold in rate. It orders 49 of 53 clearly different pairs of molecules' rates rightly, but its differences are about as far off as the measured ones are large. Against 19 etch rates of Si, Ge and their compounds, each taken as one site's barrier, it's 27 kJ/mol (30%) off, and orders only 16 of 21 clear pairs rightly, so it doesn't predict selectivities. Its 22 activation energies are 30 kJ/mol (51%) too low on average. No molecule tested an oxidation, fluoride's attack on Si, or any bond of Si or Ge but Si–O, and nothing tested HfO₂, ZrO₂, a low-k film or any III–V compound but AlN. For metals, ωB97M-V's barriers are 15 kJ/mol (29%) too low on average for eight exchanges on dissolved Al and Ga. Against nine etch rates of metals' oxides they are 44 (54%) too low, and order only 8 of 14 clear pairs rightly. In our own tests, three new searches in place of the one, with an earlier and less thorough way of following them up, moved 102 barriers by 4 kJ/mol (6%) on average, 13 of them by over 10, and by at most 26. Converging and vibrating the structures again in a triple-zeta basis on every atom moved 21 smaller cases' barriers by 1.2 kJ/mol (1.4%) on average, and by at most 4. The forces leave out the grid's response. Adding it, on a finer grid, moved 34 structures' free energies by 0.3 kJ/mol on average (0.4% of a typical barrier), and by at most 3.", "separate_reactants": {"about": "The zero of every level is the cluster alone at 1 mol/L, and the etchant together with its waters at 1 mol/L, each in the continuum. Its metal has taken up no more water there, so the other levels include any that it then binds.", "cluster": {"centre": "Ga6", "centre's_charge": 1.35, "centre's_neighbours": [{"atoms": "Ga6–O5", "group": "O(Si), which leaves", "length_ang": 1.871, "bond_order": 0.57, "charge": -1.04, "hydrogen_bonds_accepted": 0}, {"atoms": "Ga6–O7", "group": "OH", "length_ang": 1.88, "bond_order": 0.59, "charge": -0.92, "hydrogen_bonds_accepted": 1, "angle_from_the_leaving_atom": 103}, {"atoms": "Ga6–O8", "group": "OH", "length_ang": 1.855, "bond_order": 0.67, "charge": -0.95, "hydrogen_bonds_accepted": 0, "angle_from_the_leaving_atom": 113}, {"atoms": "Ga6–O9", "group": "OH", "length_ang": 1.853, "bond_order": 0.67, "charge": -0.95, "hydrogen_bonds_accepted": 0, "angle_from_the_leaving_atom": 104}], "highest_filled_eV": -10.573, "lowest_empty_eV": 0.499}, "etchant_with_its_waters": {"molecules": "HF + 3 H₂O", "highest_filled_eV": -11.694}}, "mechanism": "binding first: the metal takes a new group, beside its waters or in place of one, and the bond breaks afterwards", "lowest_path_found": [{"point": "the reactants' complex", "molecules": "GaSiH₇O₇ + F⁻ + 3 H₂O", "free_energy_at_25_C_kJ_per_mol": {"ωB97M-V": -7.2, "PBE0-D3(BJ)": -13.0, "r²SCAN-D4": -17.8, "LC-ωPBE-D3(BJ)": -6.2, "ωB97M-V in C-PCM": -11.7}, "energy_without_thermal_terms_by_ωB97M-V_kJ_per_mol": -82.2, "centre": "Ga6", "centre's_charge": 1.39, "centre's_neighbours": [{"atoms": "Ga6–O5", "group": "O(Si), which leaves", "length_ang": 1.838, "bond_order": 0.62, "charge": -1.03, "hydrogen_bonds_accepted": 0}, {"atoms": "Ga6–O7", "group": "OH₂", "length_ang": 1.941, "bond_order": 0.46, "charge": -0.74, "hydrogen_bonds_accepted": 0, "angle_from_the_leaving_atom": 107}, {"atoms": "Ga6–O8", "group": "OH", "length_ang": 1.85, "bond_order": 0.65, "charge": -0.89, "hydrogen_bonds_accepted": 1, "angle_from_the_leaving_atom": 107}, {"atoms": "Ga6–O9", "group": "OH", "length_ang": 1.834, "bond_order": 0.71, "charge": -0.94, "hydrogen_bonds_accepted": 0, "angle_from_the_leaving_atom": 114}]}, {"point": "saddle 1", "what": "Between the two ends of its descents, Ga6–F10 forms.", "unstable_mode_per_cm": "93i", "that_mode_mostly_changes": ["Ga6–F10"], "free_energy_at_25_C_kJ_per_mol": {"ωB97M-V": 19.5, "PBE0-D3(BJ)": 18.4, "r²SCAN-D4": 11.0, "LC-ωPBE-D3(BJ)": 23.2, "ωB97M-V in C-PCM": 18.8}, "energy_without_thermal_terms_by_ωB97M-V_kJ_per_mol": -54.0, "centre": "Ga6", "centre's_charge": 1.33, "centre's_neighbours": [{"atoms": "Ga6–O5", "group": "O(Si), which leaves", "length_ang": 1.841, "bond_order": 0.62, "charge": -1.03, "hydrogen_bonds_accepted": 0}, {"atoms": "Ga6–O7", "group": "OH", "length_ang": 1.858, "bond_order": 0.62, "charge": -0.91, "hydrogen_bonds_accepted": 1, "angle_from_the_leaving_atom": 114}, {"atoms": "Ga6–O8", "group": "OH₂", "length_ang": 1.99, "bond_order": 0.41, "charge": -0.7, "hydrogen_bonds_accepted": 0, "angle_from_the_leaving_atom": 97}, {"atoms": "Ga6–O9", "group": "OH", "length_ang": 1.827, "bond_order": 0.74, "charge": -0.94, "hydrogen_bonds_accepted": 0, "angle_from_the_leaving_atom": 117}, {"atoms": "Ga6–F10", "group": "F", "length_ang": 2.735, "bond_order": 0.11, "charge": -0.68, "hydrogen_bonds_accepted": 3, "angle_from_the_leaving_atom": 86}]}, {"point": "intermediate 1", "what": "an intermediate with the bond whole, and a new group other than water on the metal", "molecules": "GaSiH₅O₆F⁻ + 4 H₂O", "free_energy_at_25_C_kJ_per_mol": {"ωB97M-V": -24.2, "PBE0-D3(BJ)": -27.3, "r²SCAN-D4": -29.8, "LC-ωPBE-D3(BJ)": -21.4, "ωB97M-V in C-PCM": -35.3}, "energy_without_thermal_terms_by_ωB97M-V_kJ_per_mol": -94.9, "centre": "Ga6", "centre's_charge": 1.4, "centre's_neighbours": [{"atoms": "Ga6–O5", "group": "O(Si), which leaves", "length_ang": 1.837, "bond_order": 0.62, "charge": -1.03, "hydrogen_bonds_accepted": 0}, {"atoms": "Ga6–O7", "group": "OH", "length_ang": 1.855, "bond_order": 0.64, "charge": -0.89, "hydrogen_bonds_accepted": 1, "angle_from_the_leaving_atom": 108}, {"atoms": "Ga6–O8", "group": "OH", "length_ang": 1.861, "bond_order": 0.6, "charge": -0.87, "hydrogen_bonds_accepted": 2, "angle_from_the_leaving_atom": 109}, {"atoms": "Ga6–F10", "group": "F", "length_ang": 1.832, "bond_order": 0.56, "charge": -0.65, "hydrogen_bonds_accepted": 0, "angle_from_the_leaving_atom": 107}]}, {"point": "saddle 2", "what": "Between the two ends of its descents, H20 moves from O12 to O5 and H24 moves from O8 to O12.", "unstable_mode_per_cm": "132i", "that_mode_mostly_changes": ["O8–H24", "O5–H20"], "free_energy_at_25_C_kJ_per_mol": {"ωB97M-V": 32.5, "PBE0-D3(BJ)": 28.8, "r²SCAN-D4": 13.4, "LC-ωPBE-D3(BJ)": 35.6, "ωB97M-V in C-PCM": 20.0}, "energy_without_thermal_terms_by_ωB97M-V_kJ_per_mol": -38.3, "centre": "Ga6", "centre's_charge": 1.32, "centre's_neighbours": [{"atoms": "Ga6–O5", "group": "O(Si), which leaves", "length_ang": 2.029, "bond_order": 0.4, "charge": -1.0, "hydrogen_bonds_accepted": 1}, {"atoms": "Ga6–O7", "group": "OH", "length_ang": 1.908, "bond_order": 0.54, "charge": -0.85, "hydrogen_bonds_accepted": 2, "angle_from_the_leaving_atom": 89}, {"atoms": "Ga6–O8", "group": "OH", "length_ang": 1.923, "bond_order": 0.53, "charge": -0.86, "hydrogen_bonds_accepted": 1, "angle_from_the_leaving_atom": 87}, {"atoms": "Ga6–O9", "group": "OH", "length_ang": 1.886, "bond_order": 0.6, "charge": -0.9, "hydrogen_bonds_accepted": 1, "angle_from_the_leaving_atom": 90}, {"atoms": "Ga6–F10", "group": "F", "length_ang": 1.932, "bond_order": 0.46, "charge": -0.7, "hydrogen_bonds_accepted": 0, "angle_from_the_leaving_atom": 178}], "other_changing_bonds": [{"atoms": "O5–H20", "length_ang": 1.461, "bond_order": 0.22}, {"atoms": "O8–H24", "length_ang": 1.421, "bond_order": 0.26}, {"atoms": "O12–H20", "length_ang": 1.056, "bond_order": 0.61}, {"atoms": "O12–H24", "length_ang": 1.076, "bond_order": 0.57}]}, {"point": "intermediate 2", "what": "an intermediate with the bond whole, and a new group other than water on the metal", "molecules": "GaSiH₇O₇F⁻ + 3 H₂O", "free_energy_at_25_C_kJ_per_mol": {"ωB97M-V": 3.8, "PBE0-D3(BJ)": 5.6, "r²SCAN-D4": -4.8, "LC-ωPBE-D3(BJ)": 9.9, "ωB97M-V in C-PCM": -11.3}, "energy_without_thermal_terms_by_ωB97M-V_kJ_per_mol": -67.2, "centre": "Ga6", "centre's_charge": 1.34, "centre's_neighbours": [{"atoms": "Ga6–O5", "group": "OH(Si), which leaves", "length_ang": 2.28, "bond_order": 0.23, "charge": -0.86, "hydrogen_bonds_accepted": 0}, {"atoms": "Ga6–O7", "group": "OH", "length_ang": 1.887, "bond_order": 0.57, "charge": -0.85, "hydrogen_bonds_accepted": 2, "angle_from_the_leaving_atom": 84}, {"atoms": "Ga6–O8", "group": "OH", "length_ang": 1.87, "bond_order": 0.62, "charge": -0.91, "hydrogen_bonds_accepted": 1, "angle_from_the_leaving_atom": 82}, {"atoms": "Ga6–O9", "group": "OH", "length_ang": 1.874, "bond_order": 0.6, "charge": -0.89, "hydrogen_bonds_accepted": 1, "angle_from_the_leaving_atom": 83}, {"atoms": "Ga6–F10", "group": "F", "length_ang": 1.895, "bond_order": 0.49, "charge": -0.68, "hydrogen_bonds_accepted": 0, "angle_from_the_leaving_atom": 180}]}, {"point": "saddle 3", "what": "Between the two ends of its descents, Ga6–O5 breaks.", "unstable_mode_per_cm": "43i", "that_mode_mostly_changes": ["O5–Ga6"], "free_energy_at_25_C_kJ_per_mol": {"ωB97M-V": 3.7, "PBE0-D3(BJ)": 4.9, "r²SCAN-D4": -2.0, "LC-ωPBE-D3(BJ)": 9.5, "ωB97M-V in C-PCM": -10.3}, "energy_without_thermal_terms_by_ωB97M-V_kJ_per_mol": -61.5, "note": "By ωB97M-V, with the thermal terms, it lies under a neighbouring minimum, and so is no barrier from that side.", "centre": "Ga6", "centre's_charge": 1.37, "centre's_neighbours": [{"atoms": "Ga6–O5", "group": "OH(Si), which leaves", "length_ang": 2.688, "bond_order": 0.12, "charge": -0.89, "hydrogen_bonds_accepted": 0}, {"atoms": "Ga6–O7", "group": "OH", "length_ang": 1.86, "bond_order": 0.63, "charge": -0.89, "hydrogen_bonds_accepted": 1, "angle_from_the_leaving_atom": 77}, {"atoms": "Ga6–O8", "group": "OH", "length_ang": 1.863, "bond_order": 0.62, "charge": -0.89, "hydrogen_bonds_accepted": 1, "angle_from_the_leaving_atom": 78}, {"atoms": "Ga6–O9", "group": "OH", "length_ang": 1.864, "bond_order": 0.61, "charge": -0.89, "hydrogen_bonds_accepted": 1, "angle_from_the_leaving_atom": 79}, {"atoms": "Ga6–F10", "group": "F", "length_ang": 1.868, "bond_order": 0.52, "charge": -0.67, "hydrogen_bonds_accepted": 0, "angle_from_the_leaving_atom": 179}], "other_imaginary_modes_counted_as_real_per_cm": ["14i"]}, {"point": "the products' complex", "molecules": "SiH₄O₄ + GaH₃O₃F⁻ + 3 H₂O", "free_energy_at_25_C_kJ_per_mol": {"ωB97M-V": -8.1, "PBE0-D3(BJ)": -14.3, "r²SCAN-D4": -17.0, "LC-ωPBE-D3(BJ)": -6.5, "ωB97M-V in C-PCM": -17.9}, "energy_without_thermal_terms_by_ωB97M-V_kJ_per_mol": -80.0, "centre": "Ga6", "centre's_charge": 1.41, "centre's_neighbours": [{"atoms": "Ga6–O5", "group": "OH(Si), which leaves", "length_ang": 4.848, "bond_order": 0, "charge": -0.95, "hydrogen_bonds_accepted": 0}, {"atoms": "Ga6–O7", "group": "OH", "length_ang": 1.848, "bond_order": 0.65, "charge": -0.9, "hydrogen_bonds_accepted": 1}, {"atoms": "Ga6–O8", "group": "OH", "length_ang": 1.87, "bond_order": 0.58, "charge": -0.85, "hydrogen_bonds_accepted": 2}, {"atoms": "Ga6–O9", "group": "OH", "length_ang": 1.849, "bond_order": 0.65, "charge": -0.89, "hydrogen_bonds_accepted": 1}, {"atoms": "Ga6–F10", "group": "F", "length_ang": 1.838, "bond_order": 0.56, "charge": -0.65, "hydrogen_bonds_accepted": 0}]}], "barrier": {"at_25_C_kJ_per_mol": {"ωB97M-V": 56.7, "PBE0-D3(BJ)": 56.2, "r²SCAN-D4": 43.2, "LC-ωPBE-D3(BJ)": 57.0, "ωB97M-V in C-PCM": 55.2}, "range_over_the_methods_kJ_per_mol": 13.8, "that_range_as_percent_of_ωB97M-V's_barrier": 24, "by_ωB97M-V_it_runs": "from intermediate 1 to saddle 2", "its_parts_by_ωB97M-V_kJ_per_mol": {"energy_in_a_vacuum": 58.4, "the_continuum": -1.8, "zero_point_energy": -6.4, "thermal_enthalpy": -5.4, "minus_T_times_entropy": 11.9}, "the_same_rise_by_the_structures'_B3LYP-D4_kJ_per_mol": 53.0}, "rates": [{"celsius": 25, "barrier_by_ωB97M-V_kJ_per_mol": 56.7, "log10_of_the_rate_per_second_with_1_mol_per_L_of_etchant": {"ωB97M-V": 2.9, "PBE0-D3(BJ)": 3.0, "r²SCAN-D4": 5.2, "LC-ωPBE-D3(BJ)": 2.8, "ωB97M-V in C-PCM": 3.1}}, {"celsius": 80, "barrier_by_ωB97M-V_kJ_per_mol": 58.7, "log10_of_the_rate_per_second_with_1_mol_per_L_of_etchant": {"ωB97M-V": 4.2, "PBE0-D3(BJ)": 4.3, "r²SCAN-D4": 6.2, "LC-ωPBE-D3(BJ)": 4.1, "ωB97M-V in C-PCM": 4.4}}], "another_path": {"mechanism": "binding first: the metal takes a new group, beside its waters or in place of one, and the bond breaks afterwards", "points": ["the reactants' complex", "saddle 1", "intermediate 1", {"point": "saddle 4", "what": "Between the two ends of its descents, Ga6–O5 breaks, H20 moves from O12 to O5 and H24 moves from O8 to O12.", "unstable_mode_per_cm": "134i", "that_mode_mostly_changes": ["O5–H20", "O8–H24", "O12–H20"], "free_energy_at_25_C_kJ_per_mol": {"ωB97M-V": 33.6, "PBE0-D3(BJ)": 33.1, "r²SCAN-D4": 16.2, "LC-ωPBE-D3(BJ)": 38.9, "ωB97M-V in C-PCM": 22.9}, "energy_without_thermal_terms_by_ωB97M-V_kJ_per_mol": -36.1, "centre": "Ga6", "centre's_charge": 1.31, "centre's_neighbours": [{"atoms": "Ga6–O5", "group": "O(Si), which leaves", "length_ang": 2.083, "bond_order": 0.36, "charge": -0.99, "hydrogen_bonds_accepted": 1}, {"atoms": "Ga6–O7", "group": "OH", "length_ang": 1.907, "bond_order": 0.55, "charge": -0.87, "hydrogen_bonds_accepted": 2, "angle_from_the_leaving_atom": 87}, {"atoms": "Ga6–O8", "group": "OH", "length_ang": 1.896, "bond_order": 0.58, "charge": -0.88, "hydrogen_bonds_accepted": 1, "angle_from_the_leaving_atom": 88}, {"atoms": "Ga6–O9", "group": "OH", "length_ang": 1.882, "bond_order": 0.62, "charge": -0.9, "hydrogen_bonds_accepted": 1, "angle_from_the_leaving_atom": 88}, {"atoms": "Ga6–F10", "group": "F", "length_ang": 1.954, "bond_order": 0.42, "charge": -0.65, "hydrogen_bonds_accepted": 1, "angle_from_the_leaving_atom": 179}], "other_changing_bonds": [{"atoms": "O5–H20", "length_ang": 1.375, "bond_order": 0.28}, {"atoms": "O8–H24", "length_ang": 1.511, "bond_order": 0.2}, {"atoms": "O12–H20", "length_ang": 1.093, "bond_order": 0.55}, {"atoms": "O12–H24", "length_ang": 1.044, "bond_order": 0.63}]}, "the products' complex"], "barrier_at_25_C_kJ_per_mol": {"ωB97M-V": 57.9, "PBE0-D3(BJ)": 60.4, "r²SCAN-D4": 46.0, "LC-ωPBE-D3(BJ)": 60.3, "ωB97M-V in C-PCM": 58.2}}, "net_reaction": {"about": "That bond's reaction with the neutral reagent, between separate molecules in the continuum with no explicit water, each at 1 mol/L but for water, which is pure. Against eight measured equilibria, ωB97M-V's net reactions are 28 kJ/mol (109%) too favourable for the four in which HF replaces a borate's OH, and 6 (47%) off on average for the rest. Against the NBS tables (Wagman et al., J. Phys. Chem. Ref. Data 11, Suppl. 2, 1982), ωB97M-V in SMD hydrates a lone HF 14 kJ/mol (43%) too weakly, and a water 4 kJ/mol (16%) too strongly, which by itself makes the side with HF too high.", "smiles": "F + O[Si](O)(O)[O][Ga-]([OH])([OH])[OH] >> O[Si](O)(O)O + [OH][Ga-]([OH])([OH])[F]", "free_energy_at_25_C_kJ_per_mol": {"ωB97M-V": -33.8, "PBE0-D3(BJ)": -31.8, "r²SCAN-D4": -33.3, "LC-ωPBE-D3(BJ)": -34.6, "CCSD(T)": -31.0, "ωB97M-V in C-PCM": -31.0}, "energy_without_thermal_terms_by_ωB97M-V_kJ_per_mol": -15.7}, "other_saddles_or_held_points": {"about": "These are the structures' own B3LYP-D4 energies, with no thermal terms, above the reactants' complex. None is on the paths above.", "list": [{"between": ["the reactants' complex", "intermediate 2"], "is_a_saddle": true, "energy_kJ_per_mol": 63.3, "changing_bonds_ang": ["O–H 1.26", "Ga–F 2.04", "F–H 1.55", "O–H 1.16"]}]}, "starts_in_the_search": 10486, "series": ["[M(OH)₃–OSi(OH)₃]⁻, in which what changes is the element M", "[Ga(OH)₃–OSi(OH)₃]⁻ with each etchant"], "structures_ang": {"the separate cluster": ["O -0.783 2.256 2.008", "Si 0.260 1.248 1.227", "O 1.456 1.156 2.360", "O 0.829 1.956 -0.146", "O -0.393 -0.178 0.868", "Ga -0.419 -1.133 -0.741", "O 0.209 0.119 -1.994", "O 0.760 -2.565 -0.740", "O -2.202 -1.585 -0.971", "H -1.606 2.482 1.551", "H 2.235 0.626 2.135", "H 0.693 1.386 -0.953", "H 0.920 -0.241 -2.544", "H 0.363 -3.350 -0.335", "H -2.322 -2.179 -1.726"], "the reactants' complex": ["O -0.502 -0.650 -1.772", "Si -1.876 -0.392 -0.891", "O -2.243 -1.768 -0.090", "O -3.174 -0.206 -1.889", "O -1.693 0.891 0.066", "Ga -0.471 1.497 1.298", "O 0.638 -0.011 1.809", "O 0.637 2.691 0.422", "O -1.214 2.205 2.818", "F -0.407 -2.238 1.673", "O 1.077 -2.681 -0.534", "O 1.432 1.255 -1.676", "O 2.631 -0.477 0.137", "H 0.172 0.076 -1.801", "H -1.594 -2.016 0.628", "H -3.175 0.556 -2.485", "H 0.176 -0.942 1.807", "H 1.448 -0.123 1.216", "H -1.859 1.600 3.215", "H 0.582 -2.656 0.320", "H 1.359 3.015 0.981", "H 0.541 -2.096 -1.111", "H 1.181 1.907 -0.962", "H 1.715 1.772 -2.445", "H 2.386 0.133 -0.594", "H 2.234 -1.340 -0.136"], "saddle 1": ["O 2.760 0.734 -0.079", "Si 2.082 -0.729 -0.398", "O 2.013 -1.674 0.939", "O 3.174 -1.376 -1.453", "O 0.614 -0.590 -1.057", "Ga -1.079 -0.265 -0.410", "O -1.115 0.684 1.187", "O -1.571 1.174 -1.695", "O -2.389 -1.458 -0.855", "F -0.387 -1.843 1.713", "O 0.104 3.142 -1.525", "O 0.871 2.418 0.965", "O -1.942 -3.698 0.875", "H 2.161 1.395 0.344", "H 1.079 -1.797 1.302", "H 3.062 -2.310 -1.682", "H -2.644 -3.825 1.529", "H -1.323 -3.023 1.281", "H -2.341 -2.271 -0.310", "H -0.890 -0.011 1.837", "H 0.424 3.027 -0.593", "H -0.314 4.016 -1.552", "H -2.481 1.504 -1.610", "H 0.104 1.800 1.165", "H -0.954 1.986 -1.658", "H 0.984 2.991 1.738"], "intermediate 1": ["O -0.007 2.221 1.185", "Si -1.130 1.558 0.197", "O -2.422 2.583 0.158", "O -1.677 0.168 0.890", "O -0.558 1.291 -1.286", "Ga 0.361 -0.061 -2.124", "O -0.862 -1.366 -2.617", "O 1.715 -0.656 -0.994", "O 2.196 -0.608 3.046", "F 1.112 0.655 -3.633", "O 0.452 -1.688 1.241", "O -2.853 -1.509 -0.831", "O 2.464 1.180 0.896", "H 0.924 1.878 1.090", "H -2.288 3.459 -0.231", "H -2.194 -0.440 0.290", "H -0.440 -2.213 -2.825", "H 2.382 -1.197 -1.444", "H 1.697 -0.205 3.772", "H 1.512 -1.047 2.477", "H 0.952 -1.428 0.430", "H -0.323 -1.087 1.228", "H -3.643 -1.144 -1.258", "H -2.145 -1.499 -1.535", "H 2.284 0.533 0.170", "H 2.490 0.622 1.706"], "saddle 2": ["O 1.732 1.172 -2.186", "Si 1.380 -0.357 -1.686", "O 2.577 -0.954 -0.735", "O 1.438 -1.400 -2.967", "O -0.062 -0.337 -0.962", "Ga -1.081 1.145 -0.024", "O -0.184 0.708 1.603", "O -2.676 0.126 -0.363", "O -0.411 2.381 -1.280", "F -2.099 2.513 0.885", "O 2.432 0.258 1.679", "O -1.627 -2.081 -0.189", "O -0.800 -1.810 2.284", "H 1.005 1.805 -1.914", "H 2.615 -0.540 0.167", "H 0.856 -1.204 -3.715", "H -0.482 1.317 2.295", "H -3.402 0.430 0.201", "H -0.585 3.289 -0.994", "H -0.826 -1.529 -0.598", "H 2.893 1.110 1.672", "H 1.457 0.485 1.672", "H -1.356 -2.152 0.783", "H -2.288 -1.232 -0.208", "H 0.023 -2.279 2.487", "H -0.529 -0.865 2.093"], "intermediate 2": ["O 1.430 0.815 -2.377", "Si 1.195 -0.663 -1.740", "O 2.415 -1.159 -0.785", "O 1.121 -1.842 -2.877", "O -0.227 -0.526 -0.910", "Ga -1.253 1.282 0.025", "O -0.068 0.983 1.462", "O -2.752 0.171 -0.095", "O -0.616 2.143 -1.513", "F -2.099 2.791 0.798", "O 2.553 0.512 1.298", "O -1.711 -2.277 0.396", "O -0.250 -1.464 2.606", "H 0.699 1.464 -2.120", "H 2.568 -0.576 0.010", "H 0.481 -1.739 -3.596", "H -0.233 1.651 2.145", "H -3.498 0.577 0.369", "H -0.645 3.105 -1.405", "H -0.658 -1.330 -0.499", "H 3.010 1.333 1.065", "H 1.585 0.756 1.359", "H -1.235 -2.137 1.248", "H -2.301 -1.484 0.324", "H 0.648 -1.828 2.603", "H -0.159 -0.557 2.206"], "saddle 3": ["O 1.551 0.604 -1.578", "Si 1.525 -0.798 -0.736", "O 2.909 -0.982 0.111", "O 1.439 -2.109 -1.706", "O 0.229 -0.717 0.280", "Ga -1.000 1.570 0.978", "O 0.386 1.460 2.214", "O -2.368 0.320 1.166", "O -0.538 1.948 -0.788", "F -1.846 3.151 1.499", "O 3.001 1.102 1.820", "O -2.178 -1.923 -0.165", "O -1.084 -2.387 -2.657", "H 0.778 1.208 -1.350", "H 3.069 -0.239 0.753", "H 0.563 -2.247 -2.152", "H 0.272 2.145 2.890", "H -3.223 0.765 1.264", "H -0.556 2.904 -0.946", "H -0.536 -1.317 0.120", "H 3.343 1.898 1.385", "H 2.024 1.275 1.951", "H -2.439 -2.666 0.401", "H -2.403 -1.085 0.341", "H -1.575 -2.196 -1.824", "H -1.343 -1.683 -3.271"], "the products' complex": ["O -2.140 -0.527 0.668", "Si -1.702 0.934 1.238", "O -3.128 1.645 1.648", "O -0.877 1.777 0.095", "O -0.795 0.899 2.591", "Ga 0.999 -1.930 -0.912", "O 2.187 -0.613 -1.429", "O -0.764 -1.519 -1.380", "O 1.225 -2.154 0.909", "F 1.393 -3.506 -1.773", "O -1.133 0.930 -2.431", "O 1.738 0.127 2.270", "O 1.934 1.696 -0.014", "H -1.631 -0.931 -0.091", "H -3.091 2.447 2.189", "H -1.020 1.543 -0.865", "H 2.170 -0.467 -2.387", "H -1.215 -2.258 -1.815", "H 0.466 -2.602 1.311", "H -0.964 -0.015 -2.173", "H -0.358 1.197 -2.948", "H 0.161 0.612 2.512", "H 1.585 -0.739 1.807", "H 1.955 0.743 1.530", "H 0.962 1.822 0.032", "H 2.041 0.889 -0.582"], "saddle 4": ["O 2.304 1.046 -2.365", "Si 2.043 -0.366 -1.557", "O 2.851 -0.421 -0.122", "O 2.703 -1.598 -2.421", "O 0.452 -0.488 -1.280", "Ga -0.483 0.996 -0.158", "O 0.703 0.533 1.263", "O -2.078 -0.020 -0.293", "O 0.064 2.229 -1.470", "F -1.329 2.390 0.920", "O 0.189 -1.983 2.021", "O -0.940 -2.242 -0.331", "O -3.595 1.396 1.821", "H 1.566 1.682 -2.159", "H 2.263 -0.065 0.591", "H 2.520 -1.629 -3.371", "H 0.647 1.177 1.984", "H -2.731 0.265 0.372", "H -0.066 3.136 -1.158", "H -0.205 -1.612 -0.838", "H 1.036 -2.446 2.114", "H 0.428 -1.034 1.809", "H -0.540 -2.319 0.594", "H -1.626 -1.460 -0.235", "H -3.427 0.975 2.677", "H -2.749 1.858 1.594"]}, "run_times": ["search by a learned potential (OrbMol-v2) plus a model of solvation (26 atoms): 543 s on 32 vCPUs (AMD EPYC).", "convergence of saddles, with the descents to their ends, by B3LYP-D4 in C-PCM water, in PySCF, 7 runs (26 atoms): 575 to 787 s each on 8 vCPUs (AMD EPYC, Intel Xeon).", "relaxation of the lowest candidates by B3LYP-D4 in C-PCM water, in PySCF, 5 runs (15 to 26 atoms): 169 to 546 s each on 8 vCPUs (AMD EPYC, Intel Xeon).", "search by a learned potential (OrbMol-v2) plus a model of solvation, 5 runs (11 to 26 atoms): 123 to 1,533 s each on 16 vCPUs (AMD EPYC, Intel Xeon).", "vibrations by B3LYP-D4 in C-PCM water, in PySCF, 10 runs (26 atoms): 453 to 812 s each on 32 vCPUs (AMD EPYC).", "def2-TZVPD single points in PySCF, in four functionals in SMD water, and in ωB97M-V also in C-PCM and a vacuum, 11 runs (26 atoms): 473 to 757 s each on 8 vCPUs (AMD EPYC, Intel Xeon).", "vibrations by B3LYP-D4 in C-PCM water, in PySCF (15 atoms): 215 s on 16 vCPUs (AMD EPYC).", "relaxation of the lowest candidates by B3LYP-D4 in C-PCM water, in PySCF, 8 runs (2 to 11 atoms): 12 to 117 s each on 4 vCPUs (AMD EPYC, Intel Xeon).", "vibrations by B3LYP-D4 in C-PCM water, in PySCF, 5 runs (2 to 11 atoms): 7 to 113 s each on 4 vCPUs (AMD EPYC, Intel Xeon).", "def2-TZVPD single points in PySCF, in four functionals in SMD water, and in ωB97M-V also in C-PCM and a vacuum, 6 runs (2 to 15 atoms): 11 to 310 s each on 4 vCPUs (AMD EPYC, Intel Xeon).", "search by a learned potential (OrbMol-v2) plus a model of solvation, 3 runs (2 to 9 atoms): 11 to 208 s each on 4 vCPUs (AMD EPYC)."]}